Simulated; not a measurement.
{"formula": "Sm(IO3)3", "space_group": "P2_1/c", "property": "refractive index and optical absorption", "method": {"name": "r²SCAN by independent particles, moved to HSE06's gap, without excitons, local fields, phonons or spin–orbit coupling", "program": "our DFT code", "known_error": "We have no test with 4f electrons held in the core, and in our tests on 54 other crystals with direct gaps over 1.2 eV, it missed the refractive index measured below the gap by 3% on average."}, "notes": ["Local fields, which are strong in a molecule or a molecular ion, would lower the index most along its bonds, and can halve the birefringence. If p, d or f levels of I form a band edge, spin–orbit coupling mixes them, which can brighten a weak or forbidden transition, though not one that parity forbids. The 4f electrons of Sm are held in the core, so every transition from or to them is missing, and the real crystal can absorb light below these onsets.", "Coordinates of k are in the reciprocal axes of the conventional cell.", "The remaining notes are on the crystal's structure and ground state.", "Sm is calculated as trivalent, with its 4f electrons held in the core, so their moment and levels are left out. Its PAW file is pslibrary's, regenerated with an added f projector that was set by agreement with VASP.", "Sm's empty 4f level may really lie below the conduction band, and narrow the gap.", "The gap in r²SCAN is usually too narrow, unless a real 4f level lies inside it.", "The ground state's values with spin–orbit coupling are our DFT code's without it, plus the changes that VASP finds in r²SCAN, since our DFT code can't add it with our PAW files that hold 4f electrons in the core."], "values": {"refractive_index_at_long_wavelengths": 1.96, "electronic_permittivity": 3.83, "refractive_index_at_589_nm": 2.0, "refractive_index_at_589_nm_by_polarisation": {"along b": 1.95, "at 39° from c": 2.0, "at 49° from a": 2.05}, "birefringence_at_long_wavelengths": 0.095, "birefringence_at_589_nm": 0.104, "abbe_number": 29, "onset_of_direct_absorption_at_1_per_μm_eV": 5.05, "onset_above_band_gap_eV": 0.06, "onset_of_direct_absorption_at_10_per_μm_eV": 5.27, "direct_absorption_at_589_nm_per_μm": 0, "efficiency_of_an_ideal_solar_cell_0.5_μm_thick_by_direct_absorption_percent": 0.0}, "structure": {"cell": {"a": 7.205, "b": 8.596, "c": 13.499, "beta": 99.6}, "sites": [["Sm", "4e", 0.1736, 0.2433, 0.1444], ["I", "4e", 0.1692, 0.7061, 0.112], ["I", "4e", 0.2681, 0.0223, 0.8904], ["I", "4e", 0.3282, 0.544, 0.8578], ["O", "4e", 0.0224, 0.5232, 0.3873], ["O", "4e", 0.0283, 0.1691, 0.4864], ["O", "4e", 0.1478, 0.6919, 0.825], ["O", "4e", 0.1586, 0.5274, 0.1824], ["O", "4e", 0.233, 0.2086, 0.8256], ["O", "4e", 0.3207, 0.0792, 0.0205], ["O", "4e", 0.338, 0.0285, 0.2327], ["O", "4e", 0.3627, 0.6641, 0.0466], ["O", "4e", 0.4745, 0.1727, 0.6354]], "relaxed_in": "r²SCAN", "starting_structure": "a calculated one from the Materials Project"}, "ground_state": {"method": "r²SCAN", "program": "our DFT code", "energy_above_hull_meV_per_atom": 6, "magnetic_order_without_4f_moments": "none"}, "notes_on_the_results": {"notes": ["Every transition is moved up by 0.92 eV, which makes the least direct gap 5.04 eV, as in HSE06. The band gap in HSE06 is 4.99 eV, and without phonons nothing is absorbed between the two.", "The transition across r²SCAN's least direct gap, at the zone-boundary point k = (0.5, 0, 0), is weak: its Kane energy 2|p|²/m is 0.22 eV, as a mean over polarisations. The first transition at that point whose mean Kane energy is 1 eV or more lies 0.49 eV higher.", "The polarisations' onsets lie close together: their spread, from where one reaches 1 per μm to where all do, is 0.05 eV.", "Up to 12 eV, the mean ε₂, smoothed by 0.1 eV, has peaks of 5.3 at 6.5 eV and 3.5 at 10.4 eV.", "The onsets share the error of HSE06's gap. In our tests on crystals other than halides to which it gave 4 to 6 eV, HSE06 missed 14 measured band gaps by 0.4 eV on average, nearly always too narrow, and 28 edges of absorption by as much, either way.", "The remaining notes are on the crystal's structure and ground state.", "The crystal lies 6 meV per atom above another structure of this formula, one built by analogy with a form of PrI₃O₉, in space group P2_1/c too but with its atoms arranged differently."]}, "run_times": {"this_property": ["Our DFT code, HSE06 single point with band energies (52 atoms, 8 k-points, bands at 5 k-points): 7.7 min on 32 vCPUs (Intel Xeon).", "Our DFT code, r²SCAN single point with independent-particle optics (52 atoms, 24 k-points, 12-point k-mesh for the optics, 421 bands, k·p interpolation between the k-points): 3.1 min on 16 vCPUs (Intel Xeon).", "Our DFT code, r²SCAN single point with independent-particle optics (52 atoms, 24 k-points, 1 k-point for the optics, 114 empty bands): 61 s on 16 vCPUs (Intel Xeon).", "Together these used 5.2 vCPU-hours."]}}